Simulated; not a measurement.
{"formula": "SrSeO3", "space_group": "P2_1/m", "property": "point defect", "of": {"defect": "Ba on Sr's site"}, "method": {"name": "HSE06 supercell at one k-point, with the atoms held where r²SCAN left them after a search in PBEsol, and corrected for its size", "program": "VASP 6.6.1, with our DFT code for the band gap and the permittivities, and pydefect 0.10.1 for the correction", "known_error": "This sort of defect wasn't checked systematically, but donors' levels deeper than 0.1 eV were 0.3 eV from measured ones on average, and anion vacancies' 0.5 eV."}, "notes": ["Charges from +2 to −2 were calculated, in a supercell of 60 atoms whose images lie 10.5 Å apart. There, at one mean-value k-point, away from Γ, VASP relaxed 17 defect structures with PBEsol, and then, with r²SCAN, the best at each charge that the defect held. A relaxation stops, often at its first step in the second functional, once it is predicted to gain under 4 meV more in the first or 8 meV in the second, and that gain is counted. One that runs out of steps may have up to 50 meV left. The size correction (after Kumagai and Oba) uses a static permittivity of 7.7 to 18.5 by axis.", "An electron that might trap itself beside it wasn't sought. This Ba has its usual valence at a charge of 0, so at −2 the last electrons may be trapped on the host's atoms beside it. Only the nearest neighbours are listed, so longer bonds may be left out.", "The remaining notes are on the crystal's structure and ground state.", "The gap in r²SCAN is typically 20 to 30% too narrow, by our tests."], "caution": "Some of these results are doubtful; see the notes after them.", "values": {"host_band_gap_eV": 5.15, "stable_charges": null, "transition_levels": [{"charges": "0/-2", "above_valence_band_eV": null, "below_conduction_band_eV": null}]}, "structure": {"cell": {"a": 4.469, "b": 5.476, "c": 6.55, "beta": 107.23}, "sites": [["Sr", "2e", 0.1563, 0.25, 0.2997], ["Se", "2e", 0.4326, 0.25, 0.8422], ["O", "2e", 0.8275, 0.25, 0.8899], ["O", "4f", 0.3222, 0.0103, 0.6708]], "relaxed_in": "r²SCAN", "starting_structure": "a measured one from the Crystallography Open Database"}, "ground_state": {"method": "r²SCAN", "program": "our DFT code", "energy_above_hull_meV_per_atom": 0, "magnetic_order": "none"}, "notes_on_the_results": {"notes": ["VASP then ran HSE06 on four of the defect's structures and on the perfect cell, with the atoms held. Those are the states that were stable in r²SCAN or might become so, and the hybrid hasn't tested any other charge. The valence-band top is the perfect cell's highest level, moved by r²SCAN's step from its k-point to the true top, and the gap of 5.1 eV is HSE06's by our DFT code.", "The study in r²SCAN has these doubts. At a charge of −2, but for the move of the conduction-band bottom to HSE06's, electrons are bound hardly more deeply than in the perfect crystal, if at all, and may lie on the host. So that charge isn't counted. A hole traps itself beside it by 0.21 eV, and in the perfect crystal by 0.60 eV, so the defect hardly binds it, and the energy and levels at a charge of +1 aren't counted. Whether a charge more negative than 0 is stable isn't known, since that turns on an energy that this method can't give. The hybrid ran only on its structures, so a level beside a charge of +1 and −2 isn't settled here either.", "As the Fermi level rises through the gap, the defect's charge seems to go from 0 to −2. (0/−2) isn't settled, and came out 4.81 eV above the valence-band top and 0.34 eV below the conduction-band bottom. It takes more than one electron at once, but there the charge −1 lies 0.10 eV higher, so near that a negative U isn't shown. No positive state was found to be stable in the gap.", "Counting from the valence-band top, the study from r²SCAN's energies, in the same gap, has (+1/0) at 0.21 eV; (0/−2) at 4.61 eV. That study's energy at a charge of +1 isn't plain r²SCAN's, whose self-interaction tends to spread a carrier. The trapped hole's energy is taken from its orbital, as calculated in the same structure without that carrier. Not all of that study's levels are settled.", "At a charge of 0, it has 9 O at 2.75 to 2.97 Å, where Sr had 9 O at 2.62 to 3.02 Å. At a charge of −2, it has 9 O at 2.76 to 2.96 Å and 1 Se at 3.36 Å, where Sr had 9 O at 2.62 to 3.02 Å.", "HSE06 often makes so wide a gap too narrow, by a few tenths of an eV or, in the widest, by over 2 eV, so levels may lie further from one edge or both than is given, and one just inside the true gap may be missed."]}, "run_times": {"this_property": ["Our DFT code, r²SCAN single point (10 atoms, 60 k-points): 7 s on 4 vCPUs (AMD EPYC).", "Our DFT code, HSE06 single point with band energies (10 atoms, 36 k-points, bands at 2 k-points): 23 s on 16 vCPUs (AMD EPYC).", "Our DFT code, r²SCAN single point with band energies (10 atoms, 144 k-points, bands at 4 k-points): 6 s on 4 vCPUs (AMD EPYC).", "Our DFT code, r²SCAN DFPT Γ-point phonons, permittivity and Born charges with their ground state (10 atoms, 60 k-points, further k-points of its own for the field's response): 18 s on 16 vCPUs (AMD EPYC).", "pydefect, finite-size charge corrections, 27 runs: 2 to 3 s each on 4 vCPUs, summing to 57 s.", "Its runs, timed or not, include those on the perfect crystal, and the semilocal search for the defect's structures."]}}